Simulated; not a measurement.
{"formula": "Pb5S2I6", "space_group": "C2/m", "property": "Bader charges", "method": {"name": "r²SCAN+rVV10, with Bader's analysis of the density", "program": "our DFT code", "known_error": "In our tests on over 100 crystals, our DFT code's and VASP's mean charges of an element differed by 0.01 e in the median, and by about 0.3 e at most, in perchlorates, where our DFT code's match a calculation with all the electrons."}, "notes": ["Sites are numbered by element in the order of the structure's list, and are given only where an element's atoms differ by 0.05 e or more.", "A Bader charge is not an oxidation state: in a salt it's usually smaller, and in an alloy it also counts how the atoms share the space.", "Our own script averages the atoms' charges, and gives any maximum of the density on a bond between two like atoms of a non-metal or metalloid to those atoms.", "The values leave out spin–orbit coupling.", "The remaining notes are on the crystal's structure and ground state.", "Without spin–orbit coupling, the gap in r²SCAN+rVV10 of a halide of Tl or Pb is typically about 10% too narrow.", "With spin–orbit coupling a gap in r²SCAN+rVV10 is usually too narrow, so it needn't be nearer the real one than the gap without."], "structure": {"cell": {"a": 14.4, "b": 4.451, "c": 14.642, "beta": 98.04}, "sites": [["Pb", "2a", 0, 0, 0], ["Pb", "4i", 0.127, 0, 0.4637], ["Pb", "4i", 0.216, 0, 0.7606], ["S", "4i", 0.281, 0, 0.5951], ["I", "4i", 0.1193, 0, 0.2036], ["I", "4i", 0.3633, 0, 0.0645], ["I", "4i", 0.4268, 0, 0.3557]], "relaxed_in": "r²SCAN+rVV10", "starting_structure": "a measured one from the Crystallography Open Database"}, "values": {"mean_charges_e": {"Pb": 1.03, "S": -0.95, "I": -0.54}, "charges_of_unlike_sites_e": {"I1": -0.51, "I2": -0.55, "I3": -0.57}, "mean_basin_volumes_Å3": {"Pb": 26.8, "S": 26.8, "I": 46.2}}, "ground_state": {"method": "r²SCAN+rVV10", "program": "our DFT code", "energy_above_hull_meV_per_atom": 0, "magnetic_order": "none"}, "run_times": {"this_property": ["Our DFT code, r²SCAN+rVV10 single point with Bader charges (13 atoms, 80 k-points): 13 s on 16 vCPUs (AMD EPYC)."]}}